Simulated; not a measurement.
{"formula": "SrGeTeO6", "space_group": "P312", "property": "point defect", "of": {"defect": "interstitial O"}, "method": {"name": "HSE06 supercell at one k-point, with the atoms held where r²SCAN left them after a search in PBEsol, and corrected for its size", "program": "VASP 6.6.1, with our DFT code for the band gap and the permittivities, and pydefect 0.10.1 for the correction", "known_error": "This sort of defect wasn't checked systematically, but donors' levels deeper than 0.1 eV were 0.3 eV from measured ones on average, and anion vacancies' 0.5 eV."}, "notes": ["Charges from +4 to −2 were calculated, in a supercell of 72 atoms whose images lie 10.2 Å apart. There, at one mean-value k-point, away from Γ, VASP relaxed 23 defect structures with PBEsol, and then, with r²SCAN, the best at each charge that the defect held. A relaxation stops, often at its first step in the second functional, once it is predicted to gain under 4 meV more in the first or 8 meV in the second, and that gain is counted. One that runs out of steps may have up to 50 meV left. The size correction (after Kumagai and Oba) uses a static permittivity of 6.9 to 10.1 by axis.", "VASP then ran HSE06 on seven of the defect's structures and on the perfect cell, with the atoms held. Those are the states that were stable in r²SCAN or might become so, and the hybrid hasn't tested any other charge. The valence-band top is the perfect cell's highest level, moved by r²SCAN's step from its k-point to the true top, and the gap of 5.1 eV is HSE06's by our DFT code. These values leave out spin–orbit coupling, which hardly changes the ground state's gap.", "Each charge's spin was chosen at a k-point that splits degenerate levels, and in PBEsol unless another came close there, so a higher one may be the true one. Only its likeliest places were calculated, so a lower one may have been missed. Only the nearest neighbours are listed, so longer bonds may be left out.", "The remaining notes are on the crystal's structure and ground state.", "The gap in r²SCAN is typically 20 to 30% too narrow, by our tests."], "caution": "Some of these results are doubtful; see the notes after them.", "values": {"host_band_gap_eV": 5.13, "stable_charges": null, "transition_levels": [{"charges": "+3/+1", "above_valence_band_eV": null, "below_conduction_band_eV": null}, {"charges": "+1/0", "above_valence_band_eV": 1.8, "below_conduction_band_eV": 3.33}, {"charges": "0/-2", "above_valence_band_eV": 4.33, "below_conduction_band_eV": 0.8}]}, "structure": {"cell": {"a": 5.079, "c": 5.442}, "sites": [["Sr", "1a", 0, 0, 0], ["Ge", "1d", "1/3", "2/3", 0.5], ["Te", "1f", "2/3", "1/3", 0.5], ["O", "6l", 0.004, 0.3823, 0.6977]], "relaxed_in": "r²SCAN", "starting_structure": "a measured one from the Crystallography Open Database"}, "ground_state": {"method": "r²SCAN", "program": "our DFT code", "energy_above_hull_meV_per_atom": 0, "magnetic_order": "none"}, "notes_on_the_results": {"notes": ["At a charge of +2 it was run only without spin, between two states that have spin. So a lower state there may have been missed, and the level that skips it isn't settled.", "As the Fermi level rises through the gap, the defect's charge seems to go from +3 to +1, then 0, then −2. (+3/+1) isn't settled, and came out 0.65 eV above the valence-band top and 4.48 eV below the conduction-band bottom. It takes more than one electron at once (negative U), and there the charge +2 lies 0.26 eV higher. (+1/0) lies 1.80 eV above the valence-band top and 3.33 eV below the conduction-band bottom. (0/−2) lies 4.33 eV above the valence-band top and 0.80 eV below the conduction-band bottom. It takes more than one electron at once (negative U), and there the charge −1 lies 0.12 eV higher.", "Counting from the valence-band top, the study from r²SCAN's energies, in the same gap, has (+3/+1) at 0.66 eV; (+1/0) at 1.79 eV; (0/−1) at 4.16 eV; (−1/−2) at 4.24 eV.", "At a charge of −2, it has 1 Te at 1.93 Å and 3 Sr at 2.73 to 2.81 Å. At a charge of 0, it has 1 O at 1.47 Å, and one O atom has moved 0.9 Å away from it. At a charge of +1, with one unpaired electron and 93% of the atoms' spin on two O, it has 1 O at 1.34 Å, and one O atom has moved 0.8 Å off its site. At a charge of +3, with one unpaired electron and 90% of the atoms' spin on two O, it has 2 O at 1.28 to 1.48 Å, and one O atom has moved 1.2 Å towards it.", "At a charge of +1, HSE06 leaves a force of 1.8 eV/Å, net of any in the perfect cell, on an atom, so that state might gain up to some tenths of an eV by relaxing.", "HSE06 often makes so wide a gap too narrow, by a few tenths of an eV or, in the widest, by over 2 eV, so levels may lie further from one edge or both than is given, and one just inside the true gap may be missed."]}, "run_times": {"this_property": ["Our DFT code, r²SCAN single point (9 atoms, 81 k-points): 11 s on 4 vCPUs (AMD EPYC).", "Our DFT code, HSE06 single point with band energies (9 atoms, 4×4×4 k-mesh, bands at 1 k-point): 19 s on 16 vCPUs (AMD EPYC).", "Our DFT code, r²SCAN single point with band energies (9 atoms, 6×6×6 k-mesh, bands at 4 k-points): 11 s on 4 vCPUs (AMD EPYC).", "Our DFT code, r²SCAN DFPT Γ-point phonons, permittivity and Born charges with their ground state (9 atoms, 81 k-points, further k-points of its own for the field's response): 14 s on 16 vCPUs (AMD EPYC).", "pydefect, finite-size charge corrections, 30 runs: 1 to 5 s each on 4 vCPUs, summing to 73 s.", "Its runs, timed or not, include those on the perfect crystal, and the semilocal search for the defect's structures."]}}